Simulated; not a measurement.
{"formula": "Cs6Au4H", "space_group": "P4/mnc", "property": "electric field gradients and quadrupole couplings", "method": {"name": "r²SCAN", "program": "dft", "known_error": "These runs use's own PAW data, which differ from the ground state's."}, "notes": ["The gradients are for atoms at rest. Vzz is the tensor's principal value of largest size. A coupling is the size of eQVzz/h, for the isotope's tabulated quadrupole moment Q (Stone, IAEA, INDC(NDS)-0833, 2021). A site's number counts its element's sites in the structure's order.", "Spin–orbit coupling is left out, which can move the gradients at and beside Au. In our tests it moved some heavy elements' by next to nothing, and Bi's in Bi₂Se₃ by over half.", "Our tests had no ²H."], "caution": "Some of these results are doubtful; see the notes after them.", "structure": {"cell": {"a": 9.203, "c": 10.624}, "sites": [["Cs", "4e", 0, 0, 0.2694], ["Cs", "8h", 0.144, 0.3096, 0], ["Au", "8g", 0.1114, 0.6114, 0.25], ["H", "2a", 0, 0, 0]], "relaxed_in": "r²SCAN", "starting_structure": "a calculated one from the Alexandria database"}, "values": {"sites": {"Cs1": {"Vzz_1e21_V_per_m2": 2.15, "asymmetry": 0.0, "isotope": "133Cs", "quadrupole_coupling_size_MHz": 0.179, "highest_NQR_line_MHz": 0.038}, "Cs2": {"Vzz_1e21_V_per_m2": 4.79, "asymmetry": 0.13, "isotope": "133Cs", "quadrupole_coupling_size_MHz": 0.397, "highest_NQR_line_MHz": 0.085}, "Au": {"Vzz_1e21_V_per_m2": -15.3, "asymmetry": 0.49, "Vzz_axis": "at right angles to c (towards a neighbouring Au)", "isotope": "197Au", "quadrupole_coupling_size_MHz": 202, "highest_NQR_line_MHz": 105}, "H": {"Vzz_1e21_V_per_m2": 0.07, "asymmetry": 0.0, "isotope": "2H", "quadrupole_coupling_size_MHz": 0.005, "highest_NQR_line_MHz": 0.0038}}}, "ground_state": {"method": "r²SCAN", "program": "dft", "energy_above_hull_meV_per_atom": 8, "magnetic_order": "none"}, "notes_on_the_results": {"notes": ["By Löwdin's projections in the DFT code, Au's d orbitals hold 9.81 electrons, and dxy + dx²−y² − (dxz + dyz)/2 − dz² is 0.00, with z along the axis of Vzz. These counts move charge from anions to cations, so they compare only between sites with like neighbours, and to about 0.03 electron. A positive imbalance makes Vzz more positive, but uneven p orbitals, which aren't counted, often outweigh it.", "The gradient at Au is less sure than the known error says. Those of linear gold(I) were 11 to 38% too small, and those of square-planar gold(III) up to 1.9 mm/s off, most of all where the measured one is near zero.", "At Cs1, Cs2 and H, a coarser mesh of k-points may change the gradient by up to a quarter, or by 0.04 × 10²¹ V/m² where it is small.", "The remaining notes are on the crystal's structure and ground state.", "The ground state's Fermi level lies about 0.5 eV above a gap of about 1.5 eV, with 2 electrons between them for every 22 atoms."]}, "run_times": {"this_property": ["r²SCAN single point with electric field gradients (22 atoms, 200 k-points): 74 s on 4 vCPUs (Intel Xeon).", "r²SCAN single point with electric field gradients on a coarser k-mesh as a check (22 atoms, 96 k-points): 40 s on 4 vCPUs (Intel Xeon).", "r²SCAN single point (22 atoms, 96 k-points): 46 s on 16 vCPUs (Intel Xeon).", "Together these used 20 vCPU-minutes."]}}